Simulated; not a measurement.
{"formula": "TlAgBeF4", "space_group": "P2_1/m", "property": "orbital make-up of the electronic states", "method": {"name": "r²SCAN, with Löwdin's projections of the states", "program": "our DFT code", "known_error": "In our tests on 61 crystals, our DFT code and VASP agreed within 0.05 eV on a centre and 1 point on a share nine times in ten, but another choice of orbitals often changes a share by 10 to 60% of itself, and typically moves a centre by 0.1 eV, or by 0.3 for an early metal's d and 0.7 for a metal's p."}, "notes": ["Our DFT code projects the states on free atoms' orbitals, made orthogonal by Löwdin's method, and our own script averages over energy, so counts and shares are approximate.", "A shell's centre is the mean energy of the middle 80% of its filled states, over all its element's atoms, and its marks are the means around their 10% and 90% points. Its count includes its share of the bonds, so a formally empty shell has one too.", "What a shell has below the lowest energy that is counted, as in the 2s bands of N, O and F, is left out, so its count can be short.", "Energies are from the valence-band top, and states are counted down to −12 eV, or −17 for Tl 6s. A shell may have gaps between its marks, so its centre is a mean and needn't be a level. Weight in a distant band can pull a mark far out, and the centre too.", "The shares of the highest filled and the lowest empty state are means over any states that are degenerate with them. Those within 0.3 eV can differ, since a flatter band nearby can outweigh that state.", "These states are calculated without spin–orbit coupling, which would split Tl 6p.", "The remaining notes are on the crystal's structure and ground state.", "r²SCAN puts Cu's and Ag's filled d levels too high, so such a compound's gap is typically 1 to 2 eV too narrow, and can close."], "caution": "Some of these results are doubtful; see the notes after them.", "structure": {"cell": {"a": 5.026, "b": 5.463, "c": 7.399, "beta": 98.52}, "sites": [["Tl", "2e", 0.2009, 0.25, 0.1125], ["Ag", "2e", 0.8602, 0.25, 0.4396], ["Be", "2e", 0.4486, 0.25, 0.7111], ["F", "2e", 0.3392, 0.25, 0.5031], ["F", "2e", 0.7605, 0.25, 0.7394], ["F", "4f", 0.3472, 0.0178, 0.8009]], "relaxed_in": "r²SCAN", "starting_structure": "a calculated one from the Alexandria database"}, "values": {"filled_shells": {"Tl 6s": {"electrons_per_atom": 1.8, "centre_eV": -2.25, "lower_mark_eV": -5.2, "upper_mark_eV": -0.2}, "Tl 6p": {"electrons_per_atom": 0.5, "centre_eV": -3.42, "lower_mark_eV": -5.1, "upper_mark_eV": -1.0}, "Ag 4d": {"electrons_per_atom": 9.9, "centre_eV": -0.87, "lower_mark_eV": -2.7, "upper_mark_eV": -0.2}, "F 2p": {"electrons_per_atom": 5.6, "centre_eV": -3.51, "lower_mark_eV": -5.0, "upper_mark_eV": -1.8}}, "shares_within_0.3_eV_of_the_valence_band_top_percent": {"Ag 4d": 70, "F 2p": 20, "Tl 6s": 9, "the rest": 1}, "shares_within_0.3_eV_of_the_conduction_band_bottom_percent": {"Tl 6p": 24, "F 2p": 10, "Tl 6s": 5, "Ag 4d": 2, "the rest": 58}, "shares_of_the_highest_filled_state_percent": {"Ag 4d": 66, "F 2p": 26, "Tl 6s": 7, "the rest": 1}, "shares_of_the_lowest_empty_state_percent": {"Tl 6p": 19, "Tl 6s": 10, "F 2p": 9, "Ag 4d": 2, "the rest": 60}}, "ground_state": {"method": "r²SCAN", "program": "our DFT code", "energy_above_hull_meV_per_atom": 0, "magnetic_order": "none"}, "notes_on_the_results": {"notes": ["The rest of the states lies in shells that aren't named, such as most elements' outer s, or in no orbital, as between the atoms. At the conduction-band bottom it is so large that the named shells are a poor description. Most metals' empty p shells aren't projected on, so their neighbours' counts and shares take in part of that weight."]}, "run_times": {"this_property": ["Our DFT code, r²SCAN single point with density of states (14 atoms, 100 k-points, 880-point k-mesh for the density of states): 33 s on 16 vCPUs (Intel Xeon)."]}}